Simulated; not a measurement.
{"formula": "GaSnSe", "space_group": "R-3m", "property": "Mössbauer parameters", "of": {"nucleus": "119Sn"}, "method": {"name": "r²SCAN+rVV10", "program": "dft", "known_error": "In our tests its isomer shifts missed 27 measured ones by 0.12 mm/s on average, and its splittings were typically a quarter off, and too large for tin(II)."}, "notes": ["The parameters are for atoms at rest. Velocities are for the γ ray of 23.87 keV. The splitting has the sign of eQVzz, for the excited level's tabulated quadrupole moment Q of −132 mb (Stone, IAEA, INDC(NDS)-0833, 2021).", "The isomer shift is against CaSnO₃ or SnO₂, from the density at the nucleus by a straight line that is fitted to the measured shifts of 27 sites. How well it ranks similar crystals hasn't been tested.", "Spin–orbit coupling is left out, which can move the gradients at and beside Sn. In our tests it moved some heavy elements' by next to nothing, and Bi's in Bi₂Se₃ by over half."], "caution": "The crystal's structure or ground state is in some doubt; see the notes after the results.", "values": {"sites": {"Sn": {"isomer_shift_mm_per_s": 1.91, "quadrupole_splitting_mm_per_s": -0.05}}}, "structure": {"cell": {"a": 4.086, "c": 35.032}, "sites": [["Ga", "6c", 0, 0, 0.2603], ["Sn", "6c", 0, 0, 0.1856], ["Se", "6c", 0, 0, 0.3787]], "relaxed_in": "r²SCAN+rVV10", "starting_structure": "a guess, made by putting other elements into a structure that a learned potential had relaxed, and scaling its cell"}, "ground_state": {"method": "r²SCAN+rVV10", "program": "dft", "energy_above_hull_meV_per_atom": 189, "magnetic_order": "none"}, "notes_on_the_results": {"notes": ["At Sn, a coarser mesh of k-points changes the quadrupole splitting by 0.03 mm/s.", "So its gradient, in 10²¹ V/m², isn't given as a value: Vzz = +0.63 along c (towards a neighbouring Ga) and η = 0.", "By Löwdin's projections, Sn's valence shell holds 1.28 s and 2.70 p electrons, of which the p orbital along the axis of Vzz holds 0.93 electrons, and the two across it 0.88 each on average. These counts move charge from anions to cations, so they compare only between sites with like neighbours, and to about 0.03 electron. In our tests an imbalance of under 0.2 electron followed the gradient poorly. In a few test crystals an s electron was worth about +3.6 mm/s of shift, and a p electron −0.4.", "The remaining notes are on the crystal's structure and ground state.", "The crystal's relaxation moved far from the starting structure."]}, "run_times": {"this_property": ["r²SCAN+rVV10 single point with electric field gradients, 2 runs (6 atoms): 10 s (1,250 k-points) and 16 s (2,646 k-points) on 16 vCPUs (AMD EPYC).", "r²SCAN+rVV10 single point (6 atoms, 675 k-points): 21 s on 4 vCPUs (AMD EPYC).", "Together these used 8.3 vCPU-minutes."]}}